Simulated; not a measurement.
{"formula": "Tl2ThSe3", "space_group": "C2/m", "property": "spin–orbit splittings at the band edges", "method": {"name": "r²SCAN with spin–orbit coupling", "program": "dft", "known_error": "In our tests on 11 semiconductors with no atom heavier than tellurium, r²SCAN's split-off energies were typically 5% under the measured ones (in Carrier and Wei, arXiv:cond-mat/0403409), while its gaps are usually too narrow, and its spin splittings have had only one test against measurement (Sakano et al., arXiv:1205.3005)."}, "notes": ["The bands, and so the gap, were made self-consistent with spin–orbit coupling, with no atom moved.", "The crystal has an inversion, which with time reversal keeps every level twofold, so no band's spins are split.", "Coordinates of k are in the reciprocal axes of the conventional cell.", "The remaining notes are on the crystal's structure and ground state.", "The gap in r²SCAN+rVV10 is typically 20 to 30% too narrow, by our tests.", "With spin–orbit coupling a gap in r²SCAN+rVV10 is usually too narrow, so it needn't be nearer the real one than the gap without."], "structure": {"cell": {"a": 7.654, "b": 13.019, "c": 7.952, "beta": 107.73}, "sites": [["Tl", "2a", 0, 0, 0], ["Tl", "2d", 0, 0.5, 0.5], ["Tl", "4g", 0, 0.3472, 0], ["Th", "4h", 0, 0.1687, 0.5], ["Se", "4i", 0.2025, 0, 0.7075], ["Se", "8j", 0.2397, 0.185, 0.2758]], "relaxed_in": "r²SCAN+rVV10", "starting_structure": "a calculated one from the Alexandria database"}, "values": {"r²SCAN_gap_without_the_coupling_eV": 2.07, "r²SCAN_gap_with_the_coupling_eV": 1.88, "valence_top_at": "zone-boundary point k = (0, 0, 0.5)", "conduction_bottom_at": "zone-boundary point k = (0.5, 0.5, −0.5)", "valence_spin_splitting_meV": 0, "valence_spin_splitting_coefficient_α_eV_Å": 0, "conduction_spin_splitting_meV": 0, "conduction_spin_splitting_coefficient_α_eV_Å": 0}, "ground_state": {"method": "r²SCAN+rVV10", "program": "dft", "energy_above_hull_meV_per_atom": 0, "magnetic_order": "none"}, "notes_on_the_results": {"notes": ["Without the coupling, neither edge is a threefold level that lies clear of the other bands, so no split-off energy is given."]}, "run_times": {"this_property": ["r²SCAN single point, 2 runs (12 atoms): 17 s (3×3×3 k-mesh) and 38 s (96 k-points) on 4 vCPUs (Intel Xeon).", "r²SCAN single point with band energies (12 atoms, 3×3×3 k-mesh, bands at 72 k-points): 15 s on 16 vCPUs (Intel Xeon).", "r²SCAN single point with band energies (12 atoms, 3×3×3 k-mesh, bands at 42 k-points): 62 s on 4 vCPUs (Intel Xeon).", "r²SCAN+SOC single point with band energies (12 atoms, 3×3×3 k-mesh, with a search for the band edges over many further k-points): 27 s on 16 vCPUs (Intel Xeon).", "Together these used 19 vCPU-minutes."]}}